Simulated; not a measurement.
{"formula": "Ca3IrIn", "space_group": "Fmmm", "property": "electric field gradients and quadrupole couplings", "method": {"name": "r²SCAN", "program": "dft", "known_error": "These runs use's own PAW data, which differ from the ground state's."}, "notes": ["The gradients are for atoms at rest. Vzz is the tensor's principal value of largest size. A coupling is the size of eQVzz/h, for the isotope's tabulated quadrupole moment Q (Stone, IAEA, INDC(NDS)-0833, 2021). A site's number counts its element's sites in the structure's order.", "Spin–orbit coupling is left out, which can move the gradients at and beside Ir and In. In our tests it moved some heavy elements' by next to nothing, and Bi's in Bi₂Se₃ by over half."], "caution": "Some of these results are doubtful; see the notes after them.", "values": {"sites": {"Ca1": {"Vzz_1e21_V_per_m2": 2.69, "asymmetry": 0.85, "isotope": "43Ca", "quadrupole_coupling_size_MHz": 2.65, "highest_NQR_line_MHz": 0.525}, "Ca2": {"Vzz_1e21_V_per_m2": 2.26, "asymmetry": 0.76, "isotope": "43Ca", "quadrupole_coupling_size_MHz": 2.23, "highest_NQR_line_MHz": 0.449}, "Ir": {"Vzz_1e21_V_per_m2": -26.2, "asymmetry": 0.64, "Vzz_axis": "along a", "isotope": "191Ir", "quadrupole_coupling_size_MHz": 517, "highest_NQR_line_MHz": 276}, "In": {"Vzz_1e21_V_per_m2": -1.58, "asymmetry": 0.34, "isotope": "115In", "quadrupole_coupling_size_MHz": 29.4, "highest_NQR_line_MHz": 4.86}}}, "structure": {"cell": {"a": 6.63, "b": 9.813, "c": 16.39}, "sites": [["Ca", "8i", 0, 0, 0.2042], ["Ca", "16m", 0, 0.198, 0.39], ["Ir", "8f", 0.25, 0.25, 0.25], ["In", "8g", 0.2101, 0, 0]], "relaxed_in": "r²SCAN", "starting_structure": "a calculated one from the Alexandria database"}, "ground_state": {"method": "r²SCAN", "program": "dft", "energy_above_hull_meV_per_atom": 57, "magnetic_order": "none"}, "notes_on_the_results": {"notes": ["By Löwdin's projections in the DFT code, Ir's d orbitals hold 8.37 electrons, and dxy + dx²−y² − (dxz + dyz)/2 − dz² is +0.14, with z along the axis of Vzz. These counts move charge from anions to cations, so they compare only between sites with like neighbours, and to about 0.03 electron. A positive imbalance makes Vzz more positive, but uneven p orbitals, which aren't counted, often outweigh it.", "The gradient at Ir is less sure than the known error says.", "At Ca1, Ca2 and In, a coarser mesh of k-points may change the gradient by up to a quarter, or by 0.04 × 10²¹ V/m² where it is small.", "Where the asymmetry is near 1, Vzz's sign and axis say little."]}, "run_times": {"this_property": ["r²SCAN single point with electric field gradients (10 atoms, 1,500 k-points): 5.0 min on 4 vCPUs (Intel Xeon).", "r²SCAN single point with electric field gradients on a coarser k-mesh as a check (10 atoms, 720 k-points): 85 s on 4 vCPUs (Intel Xeon).", "r²SCAN single point (10 atoms, 300 k-points): 33 s on 4 vCPUs (AMD EPYC).", "Together these used 28 vCPU-minutes."]}}